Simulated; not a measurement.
{"formula": "Li2PbI4", "space_group": "C2/m", "property": "refractive index and optical absorption", "method": {"name": "r²SCAN+rVV10 by independent particles, moved to HSE06's gap, without excitons, local fields, phonons or spin–orbit coupling", "program": "dft", "known_error": "In our tests on 54 crystals with direct gaps over 1.2 eV, it missed the refractive index measured below the gap by 3% on average, while Abbe numbers were about a quarter too high, and absorption near the edge was often only half the measured."}, "notes": ["If p, d or f levels of Pb and I form a band edge, spin–orbit coupling mixes them, which can shrink the spread between polarisations.", "The onsets share the error of HSE06's gap. In our tests on ten halides of Tl or Pb, HSE06 without spin–orbit coupling missed the measured gap by 0.3 eV on average, either way.", "In our tests on five halides of Tl or Pb, HSE06's gap with the coupling was 0.4 to 1.0 eV narrower than the measured one.", "Coordinates of k are in the reciprocal axes of the conventional cell.", "The remaining notes are on the crystal's structure and ground state.", "Without spin–orbit coupling, the gap in r²SCAN+rVV10 of a halide of Tl or Pb is typically about 10% too narrow.", "With spin–orbit coupling a gap in r²SCAN+rVV10 is usually too narrow, so it needn't be nearer the real one than the gap without."], "caution": "Some of these results are doubtful; see the notes after them.", "structure": {"cell": {"a": 15.626, "b": 4.578, "c": 7.337, "beta": 111.92}, "sites": [["Li", "4i", 0.2826, 0, 0.3343], ["Pb", "2a", 0, 0, 0], ["I", "4i", 0.1287, 0, 0.4592], ["I", "4i", 0.3614, 0, 0.034]], "relaxed_in": "r²SCAN+rVV10", "starting_structure": "a calculated one from the Alexandria database"}, "values": {"refractive_index_at_long_wavelengths": 2.23, "electronic_permittivity": 4.97, "refractive_index_at_589_nm": 2.37, "refractive_index_at_589_nm_by_polarisation": {"along c": 2.3, "along b": 2.4, "perpendicular to the bc plane": 2.42}, "birefringence_at_long_wavelengths": 0.091, "birefringence_at_589_nm": 0.119, "abbe_number": 11, "onset_of_direct_absorption_at_1_per_μm_eV": 3.31, "onset_above_band_gap_eV": 0.19, "onset_of_direct_absorption_at_10_per_μm_eV": 3.75, "direct_absorption_at_589_nm_per_μm": 0, "efficiency_of_an_ideal_solar_cell_0.5_μm_thick_by_direct_absorption_percent": 2.3}, "ground_state": {"method": "r²SCAN+rVV10", "program": "dft", "energy_above_hull_meV_per_atom": 27, "magnetic_order": "none"}, "notes_on_the_results": {"notes": ["Every transition is moved up by 0.35 eV, which makes the least direct gap 3.13 eV, as in HSE06. That is also its band gap.", "The transition across r²SCAN+rVV10's least direct gap, at the zone-boundary point k = (1, 0, 0), is allowed: its Kane energy 2|p|²/m is 1.38 eV, as a mean over polarisations.", "Some polarisation reaches 1 per μm at 3.17 eV, and at 3.68 eV all of them do, a spread of 0.52 eV. The first polarisation lies perpendicular to the bc plane and the last perpendicular to the ab plane, 66° apart.", "Up to 10 eV, the mean ε₂, smoothed by 0.1 eV, has peaks of 11 at 4.7 eV and 6.3 at 7.6 eV.", "Sunlight (AM1.5G) offers 1.2 mA/cm² above the band gap of 3.13 eV, of which a film 500 nm thick on a mirror, with no reflection at its front, absorbs 0.9. With only the radiative loss of a perfect absorber with that gap, a film's efficiency would be 2.3%.", "Spin–orbit coupling, which is left out, narrows the least direct gap by 0.69 eV, and may move the onsets by as much. The Abbe number would be lower, with the edge so near to blue light. A solar cell's efficiency could be far from this one.", "The remaining notes are on the crystal's structure and ground state.", "The crystal's relaxation moved far from the starting structure."]}, "run_times": {"this_property": ["HSE06 single point with band energies (7 atoms, 45 k-points, bands at 7 k-points): 22 s on 16 vCPUs (Intel Xeon).", "r²SCAN+rVV10 single point with independent-particle optics (7 atoms, 72 k-points, 36-point k-mesh for the optics, 86 bands, k·p interpolation between the k-points): 59 s on 4 vCPUs (Intel Xeon).", "r²SCAN+rVV10 single point with independent-particle optics (7 atoms, 72 k-points, 1 k-point for the optics, 18 empty bands): 33 s on 4 vCPUs (Intel Xeon).", "Together these used 12 vCPU-minutes."]}}